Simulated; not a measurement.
{"formula": "CuAlSe2", "space_group": "I-42d", "property": "the gap in a hybrid made for molecules, with unscreened exchange at long range", "method": {"name": "a long-range corrected hybrid, starting from the crystal as relaxed in r²SCAN", "program": "dft", "settings": {"hybrid": "CAM-B3LYP"}, "run_in": "CAM-B3LYP", "as_run": ["The DFT code calculated the crystal as relaxed in r²SCAN, with no atom moved, in CAM-B3LYP, which has 19% exact exchange at short range and 65% at long range, with parameters fitted to molecules."], "in_general": "CAM-B3LYP (Yanai et al., 2004) and LC-ωPBE (Vydrov and Scuseria, 2006) lack a crystal's screening. Spin–orbit coupling and zero-point motion are left out. Allowing for those, in our tests CAM-B3LYP's gaps were 1 to 3 eV too wide in semiconductors and main-group oxides, and LC-ωPBE's 4 to 5, reaching 5 and 7 with partly filled d shells. CAM-B3LYP was within about 1 eV in alkali halides and alkaline-earth fluorides. The DFT code gives the levels and the moments. Our own scripts find the band edges, taking levels between the k-mesh's points from a like hybrid of shorter range."}, "notes": ["The DFT code calculated the crystal as relaxed in r²SCAN, with no atom moved, in CAM-B3LYP, which has 19% exact exchange at short range and 65% at long range, with parameters fitted to molecules."], "values": {"band_gap_by_CAM-B3LYP_in_eV": 4.98}, "structure": {"cell": {"a": 5.595, "c": 11.049}, "sites": [["Cu", "4a", 0, 0, 0], ["Al", "4b", 0, 0, 0.5], ["Se", "8d", 0.2526, 0.25, 0.125]], "relaxed_in": "r²SCAN", "starting_structure": "a measured one from the Crystallography Open Database"}, "notes_on_the_results": {"notes": ["Band gap (CAM-B3LYP): 4.98 eV, direct, at Γ. r²SCAN's own gap is 1.50 eV, and direct."]}, "run_times": {"this_calculation": ["CAM-B3LYP single point (8 atoms, 5×5×5 k-mesh): 88 s on 16 vCPUs (Intel Xeon).", "The DFT code, double-range-separated hybrid single point with band energies (8 atoms, 5×5×5 k-mesh, bands at 4 k-points): 57 s on 16 vCPUs (AMD EPYC).", "Together these used 39 vCPU-minutes."]}}